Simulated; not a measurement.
{"material": "amorphous Sn₅₅Zn₂₁Mg₁₇In₇ oxide", "family": "amorphous oxide semiconductors", "design": {"base": "Sn", "second": "Mg", "second_percent": 17, "third": "Zn", "third_percent": 21, "fourth": "In", "fourth_percent": 7}, "nominal_atomic_percent": {"In": 2.71, "Mg": 6.58, "O": 61.32, "Sn": 21.28, "Zn": 8.12}, "method": "One cell of this glass, which learned potentials quenched from the melt and DFT then relaxed. One cell's values scatter about the glass's. Springs kept the hot anions from pairing. So fast a quench leaves more disorder than a real glass has, and the composition may really crystallise or unmix. VASP then calculated the cells in r²SCAN+rVV10 at one k-point, without spin. A cell counts as relaxed if no force is over 0.15 eV/Å. A learned potential proposes how the ions follow a strain or a field, and directions in which it slides are pinned. That can leave one cell's modulus a fifth too high. The moduli are Voigt's averages, an upper bound. Neighbours are counted within 1.32 times the cation's usual distance to its three nearest anions, and their means are over the cations. The mean bond length averages each kind of bond's median. The formation energy is from the elements' crystals and molecules, whose runs had their own cutoff and k-meshes, with no correction. The electrons' responses are plain r²SCAN's. The spectrum is of independent electrons on a finer mesh, with the empty bands raised by HSE06's shift. Tauc's line is fitted where α is 30,000 to 200,000 per cm, and no gap is given where it ends well below the cells' lowest transitions. The index is at 633 nm, from ε∞ in a finite field, with that spectrum's dispersion.", "check_against_measurements": {"summary": "Against measurements on dense films and bulk glasses of oxides and oxynitrides, this method's mean error, and its root-mean-square error in a change, were: density 1% low and 5% (45 cases); Young's modulus 18% low and 21% (29 cases); index 1% high and 3% (34 cases); dielectric constant κ 3% low and 37% (76 cases); Tauc gap 13% low and 23% (31 cases, and 1 with no value). Over amorphous materials of all sorts, they were 1% high and 2% for 50 bond lengths, and 1% high and 13% for 53 coordination numbers. No formation energy or thermal conductivity was compared.", "properties": {"density": {"bar": "met", "least_change_taken_as_resolved": "12%"}, "Young's modulus": {"bar": "missed, with an error in a change of 21% (23% among films), against a bar of 11% and 64% for predicting no change", "least_change_taken_as_resolved": "26%"}, "refractive index": {"bar": "missed, with an error in a change of 4.1% among films, against a bar of 3.5% and 19% for predicting no change", "least_change_taken_as_resolved": "7%"}, "dielectric constant κ": {"bar": "missed, with an error in a change of 37% (45% among films), against a bar of 15% and 90% for predicting no change", "least_change_taken_as_resolved": "57%"}, "mean bond length": {"bar": "missed, with an error in a change of 2.7% among films, against a bar of 2% and 22% for predicting no change", "least_change_taken_as_resolved": "4%"}, "mean coordination number": {"bar": "missed, with an error in a change of 13% (15% among films), against a bar of 10% and 69% for predicting no change", "least_change_taken_as_resolved": "17%"}}}, "atoms_in_the_cell": {"In": 4, "Mg": 6, "O": 62, "Sn": 21, "Zn": 8}, "density_g_per_cm3": 5.958, "youngs_modulus_gpa": 119.812, "mean_coordination": 5.385, "mean_bond_length_angstrom": 2.061, "formation_energy_ev_per_atom": -1.87, "bulk_modulus_gpa": 107.749, "shear_modulus_gpa": 45.567, "failures": [], "structure_from_the_learned_potential": {"cubic_cell_side_angstrom": 10.888, "positions_angstrom": {"In": [[10.831, 2.586, 2.687], [9.832, 9.97, 3.115], [1.445, 5.158, 0.907], [3.146, 8.048, 0.981]], "Mg": [[2.581, 9.713, 6.542], [10.23, 0.567, 0.235], [2.593, 2.147, 1.02], [1.623, 2.053, 5.569], [8.123, 7.104, 4.089], [5.157, 10.583, 1.102]], "O": [[9.563, 9.627, 6.952], [0.327, 0.75, 6.343], [5.718, 9.908, 5.072], [3.164, 4.039, 1.833], [5.555, 1.912, 4.387], [6.313, 6.142, 0.349], [8.667, 0.007, 4.551], [8.646, 1.714, 10.73], [2.997, 0.294, 5.134], [6.778, 3.521, 8.873], [3.128, 1.714, 10.01], [5.724, 7.153, 5.439], [3.139, 5.634, 7.168], [3.31, 7.964, 4.657], [1.876, 2.001, 3.294], [4.566, 6.962, 2.253], [4.219, 8.801, 7.211], [3.901, 9.666, 10.69], [5.418, 4.319, 3.149], [10.456, 3.375, 8.419], [9.902, 9.943, 9.852], [6.979, 8.394, 3.101], [1.393, 8.672, 10.752], [7.941, 3.168, 2.534], [8.39, 6.345, 2.259], [4.046, 1.318, 2.128], [1.383, 4.967, 9.32], [0.981, 3.154, 0.44], [0.559, 1.086, 9.623], [10.657, 5.83, 6.156], [8.665, 4.405, 10.498], [2.087, 2.86, 7.374], [5.743, 4.353, 6.006], [5.594, 3.336, 0.494], [6.744, 0.418, 2.107], [1.51, 6.988, 2.41], [4.773, 1.912, 7.424], [3.974, 9.54, 2.521], [10.111, 7.831, 4.188], [1.192, 8.292, 6.074], [8.051, 5.193, 4.77], [6.411, 9.19, 0.383], [10.581, 4.654, 2.682], [1.717, 0.314, 1.118], [1.716, 10.117, 8.248], [10.708, 6.311, 0.355], [1.035, 9.772, 3.476], [5.991, 0.921, 10.433], [9.973, 0.868, 2.104], [8.085, 7.548, 6.124], [6.263, 6.628, 8.137], [6.842, 10.163, 7.858], [8.382, 7.392, 10.21], [10.594, 7.301, 8.421], [10.575, 2.792, 4.825], [9.486, 8.699, 1.462], [8.565, 5.213, 7.91], [3.312, 6.086, 0.089], [3.111, 3.425, 5.108], [4.125, 4.056, 8.97], [9.021, 1.226, 7.871], [7.891, 2.612, 5.767]], "Sn": [[7.085, 5.741, 6.522], [2.594, 0.084, 3.056], [10.671, 5.328, 8.117], [8.628, 2.819, 9.061], [5.072, 8.277, 3.742], [10.12, 7.864, 6.434], [3.913, 3.761, 6.92], [4.846, 5.151, 1.312], [9.387, 1.38, 5.822], [1.468, 2.871, 9.251], [10.651, 10.768, 8.117], [2.223, 10.518, 10.142], [7.083, 2.018, 1.068], [6.878, 3.509, 4.347], [7.383, 5.684, 9.588], [5.089, 2.389, 9.422], [7.515, 7.814, 1.16], [3.945, 2.903, 3.422], [1.397, 7.921, 4.144], [6.181, 8.733, 6.775], [10.362, 8.075, 10.351]], "Zn": [[3.79, 7.119, 6.357], [3.204, 5.785, 9.074], [10.03, 4.647, 4.729], [6.683, 10.003, 9.647], [4.801, 0.744, 5.889], [8.883, 4.645, 1.499], [10.329, 6.887, 2.21], [6.83, 0.21, 3.961]]}}, "structure_relaxed_by_dft": {"cubic_cell_side_angstrom": 10.874, "positions_angstrom": {"In": [[10.814, 2.582, 2.676], [9.803, 9.948, 3.112], [1.441, 5.156, 0.931], [3.155, 8.043, 0.974]], "Mg": [[2.587, 9.695, 6.537], [10.214, 0.558, 0.241], [2.594, 2.146, 1.019], [1.622, 2.049, 5.548], [8.102, 7.1, 4.084], [5.146, 10.582, 1.112]], "O": [[9.53, 9.614, 6.948], [0.332, 0.747, 6.327], [5.717, 9.89, 5.078], [3.165, 4.03, 1.833], [5.563, 1.905, 4.38], [6.307, 6.129, 0.345], [8.656, 0.015, 4.551], [8.643, 1.715, 10.717], [2.998, 0.286, 5.123], [6.77, 3.515, 8.851], [3.125, 1.725, 9.992], [5.716, 7.133, 5.423], [3.112, 5.633, 7.155], [3.303, 7.976, 4.653], [1.869, 1.993, 3.296], [4.579, 6.956, 2.255], [4.224, 8.776, 7.207], [3.907, 9.668, 10.667], [5.419, 4.322, 3.149], [10.439, 3.364, 8.387], [9.905, 9.926, 9.837], [6.977, 8.404, 3.1], [1.398, 8.656, 10.744], [7.947, 3.161, 2.541], [8.359, 6.332, 2.261], [4.045, 1.311, 2.126], [1.38, 4.957, 9.311], [0.971, 3.149, 0.456], [0.546, 1.089, 9.608], [10.662, 5.824, 6.135], [8.662, 4.399, 10.477], [2.078, 2.858, 7.359], [5.732, 4.347, 5.999], [5.596, 3.341, 0.498], [6.749, 0.408, 2.101], [1.519, 6.967, 2.405], [4.77, 1.91, 7.414], [3.97, 9.527, 2.514], [10.084, 7.822, 4.178], [1.18, 8.293, 6.068], [8.042, 5.191, 4.761], [6.373, 9.167, 0.389], [10.578, 4.659, 2.681], [1.715, 0.317, 1.116], [1.714, 10.097, 8.236], [10.69, 6.294, 0.358], [1.03, 9.74, 3.456], [5.981, 0.923, 10.424], [9.947, 0.863, 2.107], [8.069, 7.539, 6.118], [6.252, 6.628, 8.127], [6.809, 10.169, 7.85], [8.369, 7.381, 10.192], [10.571, 7.281, 8.412], [10.561, 2.79, 4.813], [9.465, 8.688, 1.449], [8.561, 5.208, 7.89], [3.313, 6.082, 0.099], [3.109, 3.423, 5.095], [4.135, 4.066, 8.954], [9.003, 1.222, 7.856], [7.891, 2.632, 5.774]], "Sn": [[7.075, 5.728, 6.514], [2.585, 0.076, 3.053], [10.673, 5.316, 8.09], [8.617, 2.813, 9.044], [5.07, 8.273, 3.742], [10.101, 7.855, 6.43], [3.905, 3.763, 6.908], [4.847, 5.146, 1.321], [9.38, 1.388, 5.816], [1.458, 2.865, 9.241], [10.633, 10.755, 8.101], [2.214, 10.504, 10.128], [7.084, 2.016, 1.07], [6.874, 3.507, 4.343], [7.376, 5.68, 9.572], [5.084, 2.39, 9.409], [7.499, 7.805, 1.156], [3.952, 2.892, 3.418], [1.391, 7.898, 4.142], [6.189, 8.71, 6.779], [10.348, 8.058, 10.344]], "Zn": [[3.797, 7.096, 6.332], [3.205, 5.786, 9.068], [10.021, 4.649, 4.708], [6.611, 9.993, 9.637], [4.816, 0.726, 5.894], [8.872, 4.642, 1.492], [10.306, 6.866, 2.219], [6.821, 0.204, 3.959]]}}, "run_times": ["melt and quench on the learned potential PET-MAD-S 1.6 (with VASP's single points, to correct its pressure), 6 runs (98 to 103 atoms): 2,415 to 5,076 s each on 16 vCPUs (AMD EPYC, Intel Xeon).", "r²SCAN+rVV10 relaxation in VASP, 6 runs (98 to 103 atoms): 679 to 2,291 s each on 16 vCPUs (AMD EPYC, Intel Xeon).", "r²SCAN response to a field in VASP, 4 runs (98 to 101 atoms): 1,246 to 4,364 s each on 16 vCPUs (AMD EPYC, Intel Xeon).", "r²SCAN+rVV10 force constants in VASP, 4 runs (98 to 101 atoms): 1,567 to 2,166 s each on 16 vCPUs (AMD EPYC, Intel Xeon).", "r²SCAN+rVV10 elastic constants in VASP, with no result: 3,330 s on 16 vCPUs (Intel Xeon).", "HSE06 levels in VASP, 4 runs (98 to 101 atoms): 260 to 712 s each on 16 vCPUs (AMD EPYC, Intel Xeon).", "r²SCAN optical spectrum in VASP, 4 runs (98 to 101 atoms): 1,764 to 3,314 s each on 16 vCPUs (AMD EPYC).", "r²SCAN+rVV10 elastic constants in VASP, 5 runs (98 to 103 atoms): 2,797 to 7,928 s each on 16 vCPUs (AMD EPYC)."]}